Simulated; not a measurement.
{"formula": "ScGaAl2O6", "space_group": "C2/c", "property": "elastic stiffness", "method": {"name": "r²SCAN, from the stresses under strains of about 1% with the atoms relaxed, at 0 K", "program": "dft", "known_error": "In our tests of r²SCAN on semiconductors and insulators without moments, the bulk modulus was typically 6% from the measured one (167 crystals), and the shear modulus 4%, mostly too high (57)."}, "notes": ["The constants are the independent ones, in Voigt's notation, with x along a and y in the plane of a and b.", "The first three moduli are a polycrystal's, as Hill's means of Reuss's and Voigt's bounds, and they give the sound speeds and the Debye temperature. The hydrostatic bulk modulus is a single crystal's, in the limit of zero pressure. The minimum conductivity is Cahill's estimate of what vibrations alone would carry in the same solid fully disordered, at high temperature, and isn't the crystal's.", "An elastically stable crystal can still have unstable vibrations.", "The remaining notes are on the crystal's structure and ground state.", "The gap in r²SCAN is typically 20 to 30% too narrow, by our tests."], "values": {"bulk_modulus_GPa": 182, "shear_modulus_GPa": 85.6, "young_modulus_GPa": 222, "poisson_ratio": 0.3, "elastically_stable": true, "elastic_constants_GPa": {"C11": 275, "C12": 106, "C13": 133, "C22": 275, "C23": 141, "C33": 359, "C44": 114, "C55": 93.2, "C66": 62.6, "C15": 10.1, "C25": 20.5, "C35": -7.5, "C46": 22.0}, "density_g_per_cm3": 4.14, "hydrostatic_bulk_modulus_GPa": 179, "bulk_modulus_bounds_GPa": [179, 186], "shear_modulus_bounds_GPa": [81.9, 89.2], "universal_anisotropy_index": 0.48, "bulk_over_shear_modulus": 2.13, "young_moduli_along_x_y_z_GPa": [212, 202, 256], "linear_compressibilities_along_x_y_z_per_TPa": [2.28, 2.27, 1.04], "longitudinal_sound_speed_km_per_s": 8.46, "transverse_sound_speed_km_per_s": 4.55, "mean_sound_speed_km_per_s": 5.08, "debye_temperature_K": 688, "minimum_lattice_thermal_conductivity_W_per_m_K": 2.0}, "structure": {"cell": {"a": 9.406, "b": 8.906, "c": 5.142, "beta": 99.63}, "sites": [["Sc", "4e", 0, 0.0984, 0.25], ["Ga", "4e", 0, 0.7178, 0.25], ["Al", "8f", 0.19, 0.4106, 0.2968], ["O", "8f", 0.1105, 0.2637, 0.0979], ["O", "8f", 0.1184, 0.0947, 0.6336], ["O", "8f", 0.1367, 0.4226, 0.6148]], "relaxed_in": "r²SCAN", "starting_structure": "a calculated one from the Alexandria database"}, "ground_state": {"method": "r²SCAN", "program": "dft", "energy_above_hull_meV_per_atom": 64, "magnetic_order": "none"}, "run_times": {"this_property": ["r²SCAN relaxation in a fixed cell for the elastic constants, 9 runs (20 atoms, 90 k-points): from 8 s (2 steps) to 18 s (5 steps) on 16 vCPUs (AMD EPYC), summing to 2.2 min."]}}